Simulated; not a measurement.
{"material": "amorphous SiO₂/largely crystalline HfO₂ with an oxide layer of 75% Y and 25% Sr", "family": "dipole layers between amorphous silica and largely crystalline hafnia", "design": {"dopant": "Sr", "codopant": "Y", "share": 75}, "added_cations_1e14_per_cm2": {"Sr": 1.81, "Y": 5.44}, "method": "Learned potentials made this structure. NEP89 quenched the two films, and PET-MAD relaxed them, and then, with every mass set to 25 u, melted the middle of the stack at 5000 K, held it at 3200 K for 4.5 ps, cooled it to 1400 K in 9 ps and then to 100 K, and relaxed it. r²SCAN at 500 eV (PAW, Γ point, dipole correction) then relaxed it for up to 12 steps, towards 0.12 eV/Å. Atoms tagged 0 stayed where the potentials put them, and those tagged 2 moved as one body. The undoped stacks' and crystalline oxides' values were calculated beforehand in the DFT code, with the same PAW files. A threshold shift is the vacuum step of a blank, which is the same stack with a layer of HfO₂, less this stack's.", "check_against_measurements": "This method missed its check: for six elements, differences between mean shifts were 0.32 V off, where 0.25 was allowed and predicting no change gives 0.44. That supports a large change's direction, and not its size. The other quantities are unchecked. Measured with Sr alone, in other stacks: the most negative of five caps of unknown dose (Kirsch et al., Applied Physics Letters, 2008), whose shifts were 0.25 to 0.6 V in size (Sivasubramani et al., VLSI Symposium 2007). Measured with Y alone, in other stacks: −0.14 V for 0.1 nm of its oxide, and −0.22 V for 0.7 nm (Zheng et al., IEEE Transactions on Electron Devices, 2022).", "limits": "There is no silicon channel, gate metal or fixed charge, and the layer was put at the interface by hand. The potentials have no explicit long-range electrostatics. PET-MAD's energies favour large dipoles more than r²SCAN's do, so it probably exaggerates differences between layers. The slab's free faces can set its gap. The melt's height is fixed by an assumed volume for each oxide, which the added thickness mostly repeats.", "note": "This is one small glass. Its step scatters from glass to glass by 0.6 to 1.2 V, depending on the layer, so only the mean of many is a prediction. A state's shares are as the DFT code divides it among the atoms, and another division would give other shares.", "zero_of_the_shifts": "The blank only adds HfO₂ to HfO₂, which should shift nothing, yet its vacuum step lies 0.26 ± 0.05 V from that of the stack with no layer, for an unknown cause. So the zero of these shifts is unsure by about that much, and those from the blank were mostly more negative than the measured ones.", "threshold_shift_of_all_cells_V": {"mean": -0.587, "standard_error": 0.08, "cells": 128, "mean_from_the_stack_with_no_layer": -0.322}, "r2SCAN": {"vacuum_step_hafnia_less_silica_eV": -0.342, "slab_gap_eV": 3.852, "highest_filled_state_shares": {"O": 0.95, "Si": 0.0, "Hf": 0.05, "Y": 0.0, "Sr": 0.0}, "lowest_empty_state_shares": {"O": 0.43, "Si": 0.0, "Hf": 0.55, "Y": 0.01, "Sr": 0.0}, "threshold_shift_V": -1.086, "largest_force_left_eV_per_angstrom": 0.366, "dopants": {"Sr": {"effective_coordination_number": 5.41, "oxygen_bond_angstrom": 2.587, "share_of_its_oxygens_on_Si": 0.64, "share_of_its_oxygens_on_Hf": 0.36}, "Y": {"effective_coordination_number": 5.16, "oxygen_bond_angstrom": 2.255, "share_of_its_oxygens_on_Si": 0.5, "share_of_its_oxygens_on_Hf": 0.54}}, "Si_O_Si_bridges": 42, "oxygens_on_one_Si": 12, "O_O_bonds": 0}, "structure_from_the_learned_potentials": {"cell_angstrom": [10.5, 10.5, 29.0], "elements": "O Si Si Si O O O Si O O O Si Si O Si O Si Si Si O Si O O Si O O O Si Si O O O O O Si O O Si O O Si O O O O Si O O Si O O O O Si O Si O O O Si Si O O Si O O O O O O O O O O O O O O O Hf O O O Hf O O O Hf O O Hf O Hf O O O O Hf O O O Hf O O Hf O O Hf Hf Hf O O O Hf O Hf O O O O O Hf Hf Hf Hf O O O Hf Hf O O Hf O O O Hf Hf Hf O Hf O O O O O O Y O Y O Y O O O Y Sr Y Sr O Y O O", "tags": "0011110000011011100100011010011000111010011111001101010011111000110111101221211111121212122121112112222112212112212122121212211112221222112122211111111111111111111", "positions_angstrom": [[3.377, 3.662, 5.779], [4.443, 4.417, 6.763], [7.226, 6.639, 8.916], [5.952, 0.592, 15.976], [9.395, 8.425, 11.685], [2.912, 5.259, 14.372], [4.053, 10.207, 8.228], [3.452, 9.07, 7.225], [10.32, 10.194, 5.593], [0.429, 7.787, 6.876], [9.6, 4.135, 7.091], [5.784, 10.312, 12.051], [4.916, 0.438, 9.353], [0.727, 4.237, 5.136], [3.213, 0.745, 13.065], [2.342, 3.382, 10.377], [3.314, 9.374, 15.069], [1.226, 7.245, 8.225], [0.24, 4.218, 8.209], [1.738, 6.288, 16.592], [5.361, 7.169, 6.708], [0.87, 9.965, 8.048], [9.397, 2.346, 5.102], [9.575, 8.495, 10.088], [0.941, 1.372, 9.633], [4.699, 8.564, 6.321], [8.863, 1.893, 10.145], [9.644, 3.925, 5.504], [10.428, 0.563, 8.723], [3.004, 9.7, 13.522], [9.422, 10.044, 9.533], [4.219, 6.012, 6.64], [7.773, 5.666, 7.735], [6.551, 6.678, 5.716], [1.618, 2.036, 10.889], [4.235, 1.848, 9.724], [10.143, 4.005, 9.712], [0.819, 9.331, 6.548], [2.684, 1.783, 14.148], [2.749, 7.837, 8.063], [1.814, 3.294, 5.982], [8.334, 7.685, 9.38], [3.362, 0.12, 18.967], [4.844, 0.9, 12.888], [6.176, 4.811, 12.622], [2.248, 6.518, 15.053], [6.019, 4.172, 6.371], [0.948, 5.666, 8.321], [7.273, 1.667, 10.268], [6.5, 0.857, 9.092], [9.992, 1.498, 7.47], [1.03, 7.068, 14.153], [1.41, 1.772, 5.572], [3.82, 3.404, 9.731], [2.364, 9.515, 6.097], [7.235, 5.285, 6.226], [3.41, 7.755, 15.208], [2.502, 0.941, 11.64], [0.485, 7.83, 9.575], [9.599, 3.126, 10.968], [6.131, 4.531, 11.052], [4.112, 3.984, 8.288], [5.928, 7.349, 8.235], [10.37, 1.303, 5.888], [6.785, 5.849, 10.31], [0.407, 2.558, 11.835], [1.483, 3.366, 7.58], [7.077, 0.833, 11.694], [4.986, 9.998, 10.669], [6.692, 3.167, 10.384], [4.543, 4.399, 10.767], [8.346, 4.826, 5.109], [9.506, 5.167, 16.545], [3.402, 5.419, 22.08], [10.401, 0.168, 22.077], [9.904, 3.629, 18.522], [6.901, 7.946, 21.89], [4.643, 4.003, 19.576], [3.379, 8.04, 18.32], [1.8, 9.708, 18.037], [1.622, 6.502, 20.133], [6.93, 2.642, 18.392], [1.181, 3.487, 15.954], [10.402, 3.945, 23.466], [5.686, 9.435, 19.86], [8.65, 2.652, 23.838], [8.628, 1.32, 20.263], [1.651, 1.282, 22.36], [1.563, 9.187, 20.043], [5.151, 7.904, 23.846], [3.402, 3.944, 23.463], [7.252, 0.245, 15.064], [5.153, 1.281, 22.36], [8.631, 6.376, 13.951], [9.154, 2.731, 15.181], [7.05, 7.42, 17.69], [3.4, 2.693, 21.877], [0.119, 7.784, 19.836], [9.033, 1.317, 17.598], [1.655, 5.092, 23.897], [3.401, 0.166, 22.074], [8.652, 6.537, 22.377], [1.651, 2.651, 23.831], [1.563, 1.622, 20.264], [10.284, 1.864, 19.322], [8.652, 10.348, 23.894], [10.402, 5.421, 22.085], [8.478, 3.26, 17.026], [10.401, 9.201, 23.473], [7.999, 6.43, 15.952], [0.953, 0.967, 17.802], [5.152, 2.65, 23.832], [10.394, 2.697, 21.879], [5.364, 3.61, 17.62], [5.152, 5.09, 23.896], [0.893, 4.671, 17.388], [10.393, 7.948, 21.891], [8.649, 7.905, 23.852], [6.26, 8.988, 12.739], [6.9, 2.694, 21.878], [8.756, 6.872, 20.194], [8.651, 1.284, 22.363], [6.839, 0.76, 19.411], [5.154, 6.533, 22.374], [6.903, 3.944, 23.465], [8.127, 9.466, 19.293], [6.948, 4.558, 16.546], [5.155, 1.436, 20.272], [3.506, 5.61, 19.328], [3.402, 9.2, 23.469], [6.904, 5.42, 22.082], [1.653, 10.347, 23.891], [7.026, 7.862, 19.719], [5.15, 10.346, 23.892], [1.649, 7.905, 23.844], [8.653, 5.092, 23.898], [3.383, 2.227, 19.551], [3.774, 8.953, 20.06], [6.902, 9.199, 23.472], [2.138, 4.147, 18.901], [1.652, 6.534, 22.374], [6.902, 0.166, 22.077], [3.399, 7.944, 21.889], [4.402, 5.503, 17.509], [5.026, 6.888, 20.17], [4.739, 9.937, 15.639], [0.029, 8.621, 18.014], [8.568, 9.71, 17.143], [6.414, 0.092, 17.47], [8.463, 1.411, 13.693], [3.812, 2.418, 17.637], [9.956, 8.429, 13.8], [2.099, 9.905, 15.974], [8.894, 8.21, 15.699], [5.635, 2.17, 15.821], [0.924, 1.403, 15.581], [4.488, 3.614, 14.119], [6.805, 6.899, 12.993], [10.39, 4.633, 13.945], [10.11, 0.162, 14.227], [5.016, 7.442, 16.818], [8.741, 3.601, 12.21], [6.196, 6.83, 15.057]]}, "structure_after_r2SCAN": {"cell_angstrom": [10.5, 10.5, 29.0], "elements": "O Si Si Si O O O Si O O O Si Si O Si O Si Si Si O Si O O Si O O O Si Si O O O O O Si O O Si O O Si O O O O Si O O Si O O O O Si O Si O O O Si Si O O Si O O O O O O O O O O O O O O O Hf O O O Hf O O O Hf O O Hf O Hf O O O O Hf O O O Hf O O Hf O O Hf Hf Hf O O O Hf O Hf O O O O O Hf Hf Hf Hf O O O Hf Hf O O Hf O O O Hf Hf Hf O Hf O O O O O O Y O Y O Y O O O Y Sr Y Sr O Y O O", "tags": "0011110000011011100100011010011000111010011111001101010011111000110111101221211111121212122121112112222112212112212122121212211112221222112122211111111111111111111", "positions_angstrom": [[3.377, 3.662, 5.779], [4.443, 4.417, 6.763], [7.251, 6.668, 8.886], [6.59, 0.562, 15.722], [9.308, 8.266, 11.648], [3.34, 5.393, 14.216], [4.053, 10.207, 8.228], [3.452, 9.07, 7.225], [10.32, 10.194, 5.593], [0.429, 7.787, 6.876], [9.6, 4.135, 7.091], [5.975, 10.313, 11.921], [5.016, 0.447, 9.279], [0.727, 4.237, 5.136], [3.443, 0.826, 12.877], [2.451, 3.367, 10.377], [3.777, 9.498, 14.888], [1.226, 7.245, 8.225], [0.24, 4.218, 8.209], [2.308, 6.477, 16.453], [5.361, 7.169, 6.708], [0.87, 9.965, 8.048], [9.397, 2.346, 5.102], [9.57, 8.468, 10.073], [1.019, 1.391, 9.537], [4.699, 8.564, 6.321], [8.974, 1.915, 9.982], [9.644, 3.925, 5.504], [10.428, 0.563, 8.723], [3.348, 9.779, 13.361], [9.49, 10.044, 9.61], [4.219, 6.012, 6.64], [7.773, 5.666, 7.735], [6.551, 6.678, 5.716], [1.702, 2.009, 10.811], [4.354, 1.854, 9.691], [10.188, 4.052, 9.723], [0.819, 9.331, 6.548], [2.951, 1.903, 13.934], [2.749, 7.837, 8.063], [1.814, 3.294, 5.982], [8.354, 7.756, 9.241], [4.066, 0.458, 18.745], [5.056, 0.996, 12.646], [6.388, 4.934, 12.606], [2.765, 6.69, 14.893], [6.019, 4.172, 6.371], [0.948, 5.666, 8.321], [7.381, 1.69, 10.168], [6.583, 0.913, 8.972], [9.992, 1.498, 7.47], [1.555, 7.253, 13.988], [1.41, 1.772, 5.572], [3.931, 3.404, 9.748], [2.364, 9.515, 6.097], [7.235, 5.285, 6.226], [3.948, 7.894, 15.048], [2.595, 0.893, 11.512], [0.49, 7.819, 9.578], [9.671, 3.094, 10.924], [6.271, 4.555, 11.066], [4.112, 3.984, 8.288], [5.928, 7.349, 8.235], [10.37, 1.303, 5.888], [6.902, 5.878, 10.285], [0.493, 2.527, 11.758], [1.483, 3.366, 7.58], [7.281, 0.798, 11.555], [5.164, 9.97, 10.548], [6.816, 3.197, 10.349], [4.684, 4.387, 10.774], [8.346, 4.826, 5.109], [10.154, 5.265, 16.309], [4.095, 5.749, 21.882], [11.094, 0.498, 21.878], [10.564, 3.804, 18.342], [7.594, 8.276, 21.691], [5.334, 4.4, 19.486], [4.037, 8.352, 18.145], [2.477, 10.031, 17.86], [2.298, 6.824, 19.914], [7.678, 2.839, 18.18], [1.763, 3.576, 15.815], [11.095, 4.275, 23.267], [6.348, 9.737, 19.739], [9.343, 2.981, 23.639], [9.307, 1.574, 20.049], [2.344, 1.612, 22.161], [2.252, 9.516, 19.87], [5.844, 8.234, 23.647], [4.095, 4.274, 23.264], [7.869, -0.121, 14.968], [5.846, 1.611, 22.161], [9.173, 6.443, 13.794], [9.74, 2.84, 14.945], [7.707, 7.672, 17.512], [4.093, 3.022, 21.678], [0.791, 8.112, 19.65], [9.778, 1.447, 17.27], [2.348, 5.421, 23.698], [4.094, 0.496, 21.875], [9.344, 6.867, 22.178], [2.344, 2.981, 23.632], [2.282, 1.95, 20.078], [10.991, 2.077, 19.16], [9.345, 10.678, 23.695], [11.095, 5.751, 21.886], [9.157, 3.41, 16.815], [11.094, 9.531, 23.274], [8.623, 6.554, 15.768], [1.711, 1.315, 17.644], [5.844, 2.98, 23.633], [11.087, 3.026, 21.68], [6.161, 4.069, 17.678], [5.845, 5.42, 23.697], [1.535, 4.813, 17.203], [11.086, 8.278, 21.692], [9.342, 8.235, 23.653], [6.388, 8.992, 12.647], [7.593, 3.024, 21.679], [9.434, 7.197, 19.999], [9.344, 1.614, 22.164], [7.502, 1.004, 19.217], [5.847, 6.863, 22.175], [7.596, 4.273, 23.266], [8.75, 9.738, 19.091], [7.619, 4.732, 16.36], [5.845, 1.78, 20.059], [4.14, 6.002, 19.11], [4.095, 9.529, 23.27], [7.596, 5.749, 21.883], [2.346, 10.676, 23.692], [7.673, 8.139, 19.546], [5.843, 10.676, 23.693], [2.342, 8.235, 23.645], [9.346, 5.422, 23.699], [4.083, 2.538, 19.309], [4.439, 9.292, 19.883], [7.595, 9.529, 23.273], [2.888, 4.401, 18.67], [2.345, 6.864, 22.175], [7.595, 0.496, 21.878], [4.092, 8.274, 21.69], [5.119, 5.879, 17.356], [5.692, 7.2, 19.974], [5.214, 10.09, 15.441], [0.681, 9.021, 17.88], [9.151, 9.812, 16.925], [6.96, 0.283, 17.288], [8.673, 1.515, 13.668], [4.765, 2.801, 17.376], [10.42, 8.551, 13.654], [2.579, 10.057, 15.796], [9.729, 8.21, 15.642], [6.58, 2.068, 15.175], [1.208, 1.522, 15.414], [4.836, 3.598, 14.262], [7.324, 6.995, 12.8], [11.0, 4.739, 13.792], [10.441, 0.27, 14.013], [5.692, 7.822, 16.592], [8.795, 3.503, 12.164], [6.837, 7.07, 14.916]]}, "run_times": ["melt and quench of 2 cells with the learned potential PET-MAD, 64 runs (163 atoms): 2,223 to 6,086 s each on 4 vCPUs (AMD EPYC, Intel Xeon).", "r²SCAN relaxation, 128 runs (163 atoms): 107 to 1,267 s each on 16 vCPUs (AMD EPYC, Intel Xeon).", "HSE06 single point, 4 runs (163 atoms): 440 to 743 s each on 16 vCPUs (AMD EPYC)."]}